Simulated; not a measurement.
{"formula": "Ba2Au6GeSi", "space_group": "C2/m", "property": "optical response and colour of a metal", "method": {"name": "r²SCAN", "program": "dft", "known_error": "In our tests on 21 metals, its reflectance near 633 nm missed the measured one by 4 percentage points in the median, but by 19 to 28 in copper, TiN and AuAl₂, and in an earlier test by 38 in VN."}, "notes": ["The spectrum is that of independent particles, without local fields or spin–orbit coupling. The free electrons' damping isn't calculated, but taken as 0.1 eV. The transitions between bands are smeared by 0.1 eV, and their lifetimes, which would smooth peaks and dips, are left out.", "A reflectance is a flat surface's at normal incidence, and the colour is that of its mirror reflection in daylight. They and ε are means over polarisations. The film is free-standing and has that mean ε, and the sunlight is AM1.5G. The sphere is far smaller than the wavelength, and a value for a range is a mean over photon energy.", "r²SCAN puts the filled d bands of Au too high, so any transitions from them begin too low, in a true metal by some tenths of an eV.", "The lowest plasmon is taken as the first energy at which ε₁ rises through zero with an ε₂ under 2, or under 5 if that zero is sharp. The strongest peak of energy loss can lie far higher. Over 8 eV ε₁ often grazes zero, so the plasmon can be many eV wide, and another zero could have counted. Its energy hasn't been tested against measurement."], "values": {"unscreened_plasma_energy_of_free_electrons_eV": 4.43, "polarisation_of_plasmon_and_onset": "none, as they are those of the mean ε", "lowest_plasmon_eV": 10.69, "interband_onset_eV": null, "reflectance_percent": {"450 nm": 51, "550 nm": 54, "633 nm": 59, "650 nm": 59}, "permittivity_at_633_nm": {"ε1": -6.0, "ε2": 14}, "interband_ε2": {"0.5 eV": 70, "0.75 eV": 49, "1 eV": 26, "1.25 eV": 21, "1.5 eV": 19, "2 eV": 13, "3 eV": 8.3, "5 eV": 4.8}, "plasmonic_quality_−ε1/ε2_at_633_nm": 0.43, "colour_CIELAB": {"L*": 79, "a*": 2, "b*": 4, "C*": 4}, "sunlight_absorbed_by_an_opaque_piece_percent": 38, "daylight_through_a_10_nm_film_percent": 33, "width_of_hyperbolic_range_eV": 0.0, "absorption_of_a_small_sphere_in_water_um2_per_um3": {"400 to 700 nm": 24, "700 to 1350 nm": 6.3}, "mean_interband_ε2_from_800_to_2500_nm": 34}, "structure": {"cell": {"a": 11.724, "b": 6.786, "c": 7.169, "beta": 122.86}, "sites": [["Ba", "4i", 0.2837, 0, 0.8487], ["Au", "4i", 0.2537, 0, 0.3238], ["Au", "8j", 0.0346, 0.2172, 0.3251], ["Ge", "2a", 0, 0, 0], ["Si", "2d", 0, 0.5, 0.5]], "relaxed_in": "r²SCAN", "starting_structure": "a calculated one from the Alexandria database"}, "ground_state": {"method": "r²SCAN", "program": "dft", "energy_above_hull_meV_per_atom": 64, "magnetic_order": "none"}, "notes_on_the_results": {"notes": ["The mean ε₁ first rises through zero at 4.41 eV, but with an ε₂ of 5.1 that is too damped to count as a plasmon. The lowest zero that is sharp, or has little loss, is the plasmon at 10.69 eV.", "The mean ε₂ of the transitions between bands is already over 1 at 0.3 eV, the lowest energy that is looked at, so no onset is given. A clear window, in which it stays under 1 just above the plasmon, is looked for only where the plasmon lies under 5 eV.", "At 633 nm, depending on the polarisation, the reflectance runs from 58 to 60%, a contrast of 3 points by the unrounded values.", "The absorption of a small sphere of it in water has no strong, clear peak between 0.5 and 5 eV, but rises to 71 μm² per μm³ by 5 eV. The sphere's plasmon needs ε₁ near −3.5 and a small ε₂.", "From 5.45 eV to 6.24 eV, ε₁ is negative for one polarisation and positive for another, and that is the widest of several such stretches. But to count as hyperbolic it has to be larger in size than ε₂ in both, and no such range is 0.05 eV wide. Within that stretch it comes nearest at 5.80 eV, where ε is −0.31 + 4.4i at 3° from a and 0.31 + 4.4i nearly perpendicular to the ab plane.", "The remaining notes are on the crystal's structure and ground state.", "The crystal's structure is within 0.1 Å of space group R-3m."]}, "run_times": {"this_property": ["r²SCAN single point with independent-particle optics (10 atoms, 288 k-points, 155 bands, k·p interpolation between the k-points): 58 s on 16 vCPUs (AMD EPYC)."]}}